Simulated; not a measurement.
{"formula": "La2CuZn7", "space_group": "P-4m2", "property": "electric field gradients and quadrupole couplings", "method": {"name": "r²SCAN", "program": "dft", "known_error": "In our tests on 74 crystals, 83 quadrupole couplings of various elements lay typically 10% from the measured ones, and within 25% four times in five, though small ones can be far off."}, "notes": ["The gradients are for atoms at rest. Vzz is the tensor's principal value of largest size. A coupling is the size of eQVzz/h, for the isotope's tabulated quadrupole moment Q (Stone, IAEA, INDC(NDS)-0833, 2021). A site's number counts its element's sites in the structure's order."], "caution": "Some of these results are doubtful; see the notes after them.", "structure": {"cell": {"a": 4.419, "c": 9.748}, "sites": [["La", "2g", 0, 0.5, 0.2456], ["Cu", "1a", 0, 0, 0], ["Zn", "1b", 0.5, 0.5, 0], ["Zn", "1c", 0.5, 0.5, 0.5], ["Zn", "1d", 0, 0, 0.5], ["Zn", "2g", 0, 0.5, 0.6301], ["Zn", "2g", 0, 0.5, 0.8813]], "relaxed_in": "r²SCAN", "starting_structure": "a calculated one from the Alexandria database"}, "values": {"sites": {"La": {"Vzz_1e21_V_per_m2": 5.59, "asymmetry": 0.99, "isotope": "139La", "quadrupole_coupling_size_MHz": 27.9, "highest_NQR_line_MHz": 5.34}, "Cu": {"Vzz_1e21_V_per_m2": 4.75, "asymmetry": 0.0, "Vzz_axis": "along c", "isotope": "63Cu", "quadrupole_coupling_size_MHz": 25.3, "highest_NQR_line_MHz": 12.6}, "Zn1": {"Vzz_1e21_V_per_m2": 0.22, "asymmetry": 0.0, "isotope": "67Zn", "quadrupole_coupling_size_MHz": 0.655, "highest_NQR_line_MHz": 0.197}, "Zn2": {"Vzz_1e21_V_per_m2": -0.92, "asymmetry": 0.0, "isotope": "67Zn", "quadrupole_coupling_size_MHz": 2.72, "highest_NQR_line_MHz": 0.817}, "Zn3": {"Vzz_1e21_V_per_m2": -1.14, "asymmetry": 0.0, "isotope": "67Zn", "quadrupole_coupling_size_MHz": 3.36, "highest_NQR_line_MHz": 1.01}, "Zn4": {"Vzz_1e21_V_per_m2": 0.59, "asymmetry": 0.04, "isotope": "67Zn", "quadrupole_coupling_size_MHz": 1.74, "highest_NQR_line_MHz": 0.521}, "Zn5": {"Vzz_1e21_V_per_m2": 1.47, "asymmetry": 0.55, "isotope": "67Zn", "quadrupole_coupling_size_MHz": 4.33, "highest_NQR_line_MHz": 1.23}}}, "ground_state": {"method": "r²SCAN", "program": "dft", "energy_above_hull_meV_per_atom": 30, "magnetic_order": "none"}, "notes_on_the_results": {"notes": ["By Löwdin's projections, Cu's d orbitals hold 9.79 electrons, and dxy + dx²−y² − (dxz + dyz)/2 − dz² is +0.01, with z along the axis of Vzz. These counts move charge from anions to cations, so they compare only between sites with like neighbours, and to about 0.03 electron. A positive imbalance makes Vzz more positive, but uneven p orbitals, which aren't counted, often outweigh it.", "At La, Zn1, Zn2, Zn3, Zn4 and Zn5, a coarser mesh of k-points may change the gradient by up to a quarter, or by 0.04 × 10²¹ V/m² where it is small.", "Where the asymmetry is near 1, Vzz's sign and axis say little."]}, "run_times": {"this_property": ["r²SCAN single point with electric field gradients (10 atoms, 2,028 k-points): 40 s on 16 vCPUs (AMD EPYC).", "r²SCAN single point with electric field gradients (10 atoms, 968 k-points): 66 s on 4 vCPUs (AMD EPYC).", "r²SCAN single point (10 atoms, 486 k-points): 61 s on 4 vCPUs (AMD EPYC).", "Together these used 19 vCPU-minutes."]}}